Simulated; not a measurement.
{"formula": "BiS2", "space_group": "P2_1", "property": "spontaneous polarisation and its reversal", "method": {"name": "r²SCAN+rVV10, by the Berry phase along a path from a relaxed non-polar structure, at 0 K", "program": "The DFT code, with our own scripts for that structure, the path, the branch and the barrier", "known_error": "No measurement tests this route's polarisation, but those of 22 ferroelectric phases were typically 28% from the measured ones in our tests."}, "notes": ["The polarisation by this route is the change from the reference, a non-polar structure halfway to the reversed crystal, on the one branch that the Berry phase follows over 11 points of a path from there to the crystal, which are interpolated and not relaxed. It is the charge that this route carries, and one that moves other atoms, or turns whole molecules, can give another size or the opposite sign.", "The reference was relaxed with its symmetry held, and is given with its own axes, origin and order of sites.", "The reference is the top of the path. Another route could be easier.", "The ideal field comes from the path's steepest slope of the energy against the polarisation, with the whole crystal turning over at once. Real crystals switch at far lower fields, by moving the walls between domains, if they don't break down first.", "Of six far references that were found, DFT was given only the one that a learned potential, PET-OMat, chose after relaxing each itself. No value here is the potential's.", "References were sought only in the crystal's primitive cell. An antipolar order that needs a larger cell wasn't tried, and could lie far lower, even below the crystal.", "The search can miss a real ferroelectric, as in our tests it did NaNO₂, which reverses by turning its groups.", "Where a cation has a lone pair, as Pb, Bi and Sn can, r²SCAN can greatly overstate the polar distortion, as it did in PbTiO₃ and Sn₂P₂S₆.", "Spin–orbit coupling, which the path leaves out, may narrow the gap along it, and if it closes the gap the polarisation doesn't hold.", "The remaining notes are on the crystal's structure and ground state.", "Without spin–orbit coupling, the gap in r²SCAN+rVV10 of a compound of Pb, Bi or Po can be far wider than the real one, as it is in PbTe and Bi₂Te₃.", "With spin–orbit coupling a gap in r²SCAN+rVV10 is usually too narrow, so it needn't be nearer the real one than the gap without."], "caution": "Some of these results are doubtful; see the notes after them.", "values": {"spontaneous_polarisation_μC_per_cm2": null, "switching_barrier_upper_bound_meV_per_atom": 8.4, "polar_well_depth_upper_bound_meV_per_atom": 8.4, "ideal_switching_field_upper_bound_MV_per_cm": 22.2, "polarisation_by_this_route_μC_per_cm2": 3.9, "its_components_along_the_axes_μC_per_cm2": {"b": 3.9}, "quanta_between_branches_μC_per_cm2": {"b": 56.6}, "shifts_along_the_polarisation_Å": {"Bi1": -0.02, "Bi2": 0.03, "S1": 0.01, "S2": -0.02, "S3": 0.02, "S4": -0.01}, "reference_band_gap_eV": 1.01, "reference_energy_above_the_crystal_meV_per_atom": 8.4, "reference_structure": {"space_group": "P2_1/c", "cell": {"a": 4.036, "b": 10.333, "c": 7.263, "beta": 104.86}, "sites": [["Bi", "4e", 0.181, 0.1296, 0.3378], ["S", "4e", 0.1966, 0.6213, 0.8818], ["S", "4e", 0.4579, 0.5938, 0.451]]}}, "structure": {"cell": {"a": 4.028, "b": 10.156, "c": 7.313, "beta": 106.03}, "sites": [["Bi", "2a", 0.0583, 0, 0.1192], ["Bi", "2a", 0.2796, 0.7647, 0.5584], ["S", "2a", 0.0838, 0.2538, 0.1693], ["S", "2a", 0.2958, 0.509, 0.591], ["S", "2a", 0.37, 0.2277, 0.7403], ["S", "2a", 0.4186, 0.0368, 0.8396]], "relaxed_in": "r²SCAN+rVV10", "starting_structure": "a guess, made by putting other elements into another crystal's structure, and relaxing or resizing it with learned potentials"}, "ground_state": {"method": "r²SCAN+rVV10", "program": "dft", "energy_above_hull_meV_per_atom": 22, "magnetic_order": "none"}, "notes_on_the_results": {"notes": ["The polarisation is given as this route's and not as the crystal's, since only long routes were found, and those can differ widely in the charge that they carry.", "The shifts of the crystal's sites run from the reference to the crystal, and are measured from the mean of the S atoms. The largest shift in any direction is 0.64 Å, of S.", "The path has a gap at every point that was calculated.", "The search found only far references, which take a large shear, or a shift of over 1.2 Å for some atom or 0.56 Å as a root mean square. A real crystal may well not switch by so long a route.", "The remaining notes are on the crystal's structure and ground state.", "The crystal's structure is within 0.1 Å of space group Cmc2_1.", "Another structure of this formula, one from the Materials Project in space group C2/m, lies 11 meV per atom below the crystal."]}, "run_times": {"this_property": ["The learned potential PET-OMat, screening of polarisation-switching paths (12 atoms, 6 paths): 21 s on 4 vCPUs (AMD EPYC).", "r²SCAN+rVV10 relaxation, 2 runs (12 atoms): 8 s (40 k-points, 11 steps) and 19 s (150 k-points, 5 steps) on 16 vCPUs.", "r²SCAN+rVV10 single point with band energies, 4 runs (12 atoms, 36 k-points): from 6 s (bands at 90 k-points) to 9 s (bands at 49 k-points) on 16 vCPUs (Intel Xeon), summing to 28 s.", "r²SCAN+rVV10 single point with band energies (12 atoms, 36 k-points, bands at 10 k-points): 10 s on 4 vCPUs (Intel Xeon).", "r²SCAN+rVV10 single point with Berry-phase polarisation, 11 runs (12 atoms, 264 k-points): 7 to 21 s each on 16 vCPUs, summing to 2.6 min.", "Together these used 58 vCPU-minutes."]}}